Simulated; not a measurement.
{"formula": "Mg2NiAu8", "space_group": "Immm", "property": "orbital make-up of the electronic states", "method": {"name": "r²SCAN, with Löwdin's projections of the states", "program": "our DFT code", "known_error": "In our tests on 61 crystals, our DFT code and VASP agreed within 0.05 eV on a centre and 1 point on a share nine times in ten, but another choice of orbitals often changes a share by 10 to 60% of itself, and typically moves a centre by 0.1 eV, or by 0.3 for an early metal's d and 0.7 for a metal's p."}, "notes": ["Our DFT code projects the states on free atoms' orbitals, made orthogonal by Löwdin's method, and our own script averages over energy, so counts and shares are approximate.", "A shell's centre is the mean energy of the middle 80% of its filled states, over all its element's atoms, and its marks are the means around their 10% and 90% points. Its count includes its share of the bonds, so a formally empty shell has one too.", "Energies are from the Fermi level, and states are counted down to −12 eV. A shell may have gaps between its marks, so its centre is a mean and needn't be a level. Weight in a distant band can pull a mark far out, and the centre too.", "Densities of states are of both spins, and are converged to about 5%, except beside narrow peaks and in dips. Those at the Fermi level are averaged over about 0.1 eV, so beside a steep edge they take in its tail.", "These states are calculated without spin–orbit coupling, which would split Au 5d."], "caution": "Some of these results are doubtful; see the notes after them.", "values": {"filled_shells": {"Ni 3d": {"electrons_per_atom": 8.9, "centre_eV": -1.06, "lower_mark_eV": -3.4, "upper_mark_eV": -0.4}, "Au 5d": {"electrons_per_atom": 9.8, "centre_eV": -4.5, "lower_mark_eV": -6.2, "upper_mark_eV": -2.7}}, "states_at_the_fermi_level_per_eV_per_atom": 0.36, "mean_states_per_eV_per_atom_in_ranges_from_the_fermi_level": {"−1.5 to 0 eV": 0.74, "−0.3 to 0 eV": 0.39, "0 to 0.3 eV": 0.35, "0 to 1.5 eV": 0.29}, "shares_at_the_fermi_level_percent": {"Ni 3d": 29, "Au 5d": 15, "the rest": 56}, "states_at_the_fermi_level_per_eV_per_atom_of_its_element": {"Ni 3d": 1.16, "Au 5d": 0.075}}, "structure": {"cell": {"a": 4.499, "b": 6.282, "c": 13.434}, "sites": [["Mg", "4i", 0, 0, 0.3074], ["Ni", "2a", 0, 0, 0], ["Au", "4h", 0, 0.2434, 0.5], ["Au", "4j", 0.5, 0, 0.1785], ["Au", "8l", 0, 0.2765, 0.1352]], "relaxed_in": "r²SCAN", "starting_structure": "a calculated one from the Alexandria database"}, "ground_state": {"method": "r²SCAN", "program": "our DFT code", "energy_above_hull_meV_per_atom": 78, "magnetic_order": "none"}, "notes_on_the_results": {"notes": ["Within 1.5 eV of the Fermi level the density of states, per eV and atom and averaged over about 0.1 eV, is highest (1.54) at −0.90 eV. It stays above half of that from −1.13 to −0.63 eV. Within 1.5 eV of the Fermi level it is lowest (0.25) at +1.15 eV.", "The rest of the states lies in shells that aren't named, such as most elements' outer s, or in no orbital, as between the atoms. At the Fermi level it is so large that the named shells are a poor description. Most metals' empty p shells aren't projected on, so their neighbours' counts and shares take in part of that weight."]}, "run_times": {"this_property": ["Our DFT code, r²SCAN single point with density of states (11 atoms, 8×8×8 k-mesh, 16×16×16 k-mesh for the density of states): 2.0 min on 16 vCPUs (Intel Xeon)."]}}